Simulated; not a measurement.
{"material": "amorphous B₄₈C₃₇H₁₅ at 2.484 g/cm³", "nominal_atomic_percent": {"B": 48.0, "C": 37.0, "H": 15.0}, "how_its_cells_were_made": "Learned potentials (NEPs) cooled 6 melts of about 113 atoms (starting temperature 3400 to 3800 K) at 120 to 510 K/ps, at the stated density. Of several coolings of each, the amorphous one of lowest energy was annealed by the learned potential PET-MAD. The amorphous ones were 6 from NEP89. VASP, in r²SCAN+rVV10 without spin, then relaxed each glass's atoms at 0 K. Springs hindered gas molecules from forming while it was hot. The density is an input. So fast a quench leaves far more dangling bonds than a real film has, and the composition may really crystallise or unmix.", "cell": "Number 6 of 6. One cell's values scatter about the glass's.", "atoms_in_the_cell": {"B": 55, "C": 42, "H": 17}, "structure": {"method": "A learned potential's quench, last relaxed in r²SCAN+rVV10 by our DFT code.", "cubic_cell_side_angstrom": 9.07, "positions_angstrom": {"B": [[4.76, 2.83, 3.11], [6.7, 4.45, 4.28], [6.26, 2.56, 3.95], [7.48, 1.47, 0.63], [7.44, 2.45, 6.04], [1.41, 8.25, 7.23], [5.09, 2.66, 7.04], [1.17, 5.69, 1.81], [4.04, 1.01, 4.76], [5.38, 6.88, 8.07], [0.76, 3.84, 6.83], [5.94, 3.19, 5.59], [5.75, 6.46, 5.53], [0.67, 4.56, 4.15], [5.06, 7.61, 3.34], [2.36, 4.37, 2.4], [5.87, 3.39, 8.52], [6.81, 4.94, 0.6], [2.82, 0.93, 6.05], [0.6, 2.38, 1.72], [6.31, 8.66, 5.94], [6.26, 5.64, 6.9], [8.51, 6.22, 4.56], [0.57, 4.7, 0.55], [3.74, 3.46, 4.29], [6.62, 0.64, 7.43], [3.3, 1.84, 0.26], [1.65, 7.35, 0.99], [5.6, 5.15, 8.46], [7.43, 4.74, 7.76], [2.14, 2.57, 4.15], [8.24, 5.79, 8.95], [6.55, 7.34, 6.97], [7.9, 6.37, 7.16], [8.9, 0.27, 8.64], [2.8, 3.59, 5.63], [0.2, 7.08, 2.06], [8.23, 1.49, 2.35], [0.22, 2.58, 7.94], [5.05, 8.76, 4.85], [0.73, 6.04, 8.38], [3.89, 8.56, 0.12], [5.24, 1.68, 0.91], [7.05, 0.16, 4.5], [4.1, 4.97, 4.92], [8.69, 3.66, 5.46], [1.64, 3.65, 8.43], [4.53, 0.46, 6.28], [2.42, 0.27, 2.3], [9.05, 0.75, 1.24], [8.9, 0.27, 6.34], [4.47, 4.53, 3.15], [5.62, 6.25, 0.78], [4.32, 3.91, 8.08], [0.15, 8.16, 0.77]], "C": [[8.22, 4.7, 4.35], [5.66, 4.88, 5.49], [1.27, 3.64, 5.29], [2.02, 0.62, 7.3], [4.66, 7.2, 4.78], [3.96, 7.49, 8.04], [3.03, 3.02, 8.37], [7.05, 1.33, 3.4], [4.56, 0.86, 8.9], [3.38, 6.39, 5.0], [1.94, 2.81, 2.5], [0.41, 3.18, 0.33], [7.61, 7.97, 3.69], [8.96, 7.39, 3.55], [4.85, 2.4, 4.67], [1.04, 7.54, 8.59], [3.68, 4.79, 1.72], [3.04, 8.13, 1.45], [6.47, 2.66, 0.71], [8.05, 6.88, 1.01], [0.58, 1.06, 7.44], [4.34, 1.73, 2.16], [1.17, 7.86, 4.34], [1.66, 5.41, 3.32], [1.65, 0.12, 3.72], [3.95, 7.29, 2.27], [2.48, 1.09, 4.55], [0.63, 7.96, 5.88], [5.17, 1.1, 7.53], [8.91, 6.66, 5.98], [6.78, 3.83, 1.68], [6.55, 7.52, 2.86], [4.34, 6.02, 1.66], [2.24, 6.64, 4.03], [6.77, 6.97, 1.56], [2.8, 1.72, 1.77], [1.48, 5.01, 7.59], [5.98, 3.91, 2.95], [7.47, 0.78, 6.04], [3.51, 3.02, 6.94], [8.21, 3.49, 7.07], [7.37, 0.33, 8.67]], "H": [[8.35, 2.5, 5.02], [3.83, 8.01, 7.06], [7.8, 3.76, 2.03], [6.36, 0.86, 2.71], [6.89, 8.6, 0.16], [3.17, 6.75, 8.15], [0.06, 5.09, 1.81], [2.88, 7.11, 3.18], [2.4, 5.3, 7.12], [8.69, 2.69, 2.53], [4.57, 0.77, 2.65], [0.64, 5.9, 5.99], [0.7, 0.64, 3.58], [2.54, 0.7, 8.24], [4.09, 4.07, 1.04], [3.0, 6.61, 6.01], [4.09, 4.98, 7.59]]}}, "density": {"method": "It's an input.", "g_per_cm3": 2.48}, "pressure": {"method": "The static pressure at that density, in r²SCAN+rVV10 by our DFT code.", "known_error": "It was within 1.5 GPa of VASP's in 19 films. It depends on the quench, and isn't a prediction of a deposited film's stress.", "gpa": 9.6}, "thermal_conductivity": {"method": "Calculated by the harmonic theory of Allen and Feldman, in r²SCAN+rVV10 without spin, by our plane-wave PAW DFT code. That relaxed the cell's atoms again at its volume, to 0.003 eV/Å, and found its force constants by perturbation theory, at 500 eV and the k-point (¼, ¼, ¼). They were interpolated to 4×4×4 wavevectors. The long-ranged forces of the Born charges are left out in this cell, where the filled and empty levels at that k-point, which may be a defect's, lie within 0.5 eV, and the levels there are smeared by 0.05 eV. A mode's diffusivity sums its couplings to the others by the heat flux, and we gave that sum's delta function a Gaussian's standard deviation of 2.3 meV, which is four spacings of the lower half of the modes. The modes have Bose–Einstein statistics, and the structure is frozen at every temperature. Anharmonicity, the long free paths of sound waves, any electrons' heat and a film's interfaces are left out.", "known_error": "It failed its check, and can read far too low. For 17 films of silicon nitride, silicon and carbon at room temperature, it gave a median 0.7 of the measured value, and 0.4 to 1.0 for eight in ten. It told them apart no better than one constant does. Hydrogenated silicon came out at a third of the measured value, and a bulk diamond-like carbon at under a tenth. Three carbon films read 0.8 to 1.5 at room temperature, and 0.4 to 0.9 at 100 K.", "cautions": ["Some of these results are doubtful; see the notes after them."], "at_300_k_w_per_m_k": 1.72, "along_x_y_and_z_at_300_k_w_per_m_k": [1.72, 1.63, 1.8], "by_temperature_w_per_m_k": {"100 K": 0.464, "150 K": 0.845, "200 K": 1.19, "250 K": 1.48, "300 K": 1.72, "400 K": 2.04, "500 K": 2.25, "600 K": 2.38}, "notes_on_the_results": {"cautions": ["In this cell, halving or doubling the Gaussian changes the value at 100 K by 27%."]}}, "run_times": ["r²SCAN+rVV10 relaxation, perturbation theory and Allen–Feldman sums in our DFT code (114 atoms): 322 s on 16 vCPUs (AMD EPYC)."]}